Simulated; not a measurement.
{"formula": "Tl2PuTa3O12", "space_group": "R-3m", "property": "relaxed structure and formation energy", "method": {"name": "r²SCAN+U (U = 1 eV on Pu)", "program": "dft", "known_error": "On 18 oxides and halides of Np and Pu in our tests, each left out of the fit of its elements' energies, it missed measured formation enthalpies by 0.04 eV per atom on average, but, partly against estimated enthalpies, it put some halides 0.05 to 0.27 too low."}, "notes": ["A learned potential took the relaxation's first steps, and DFT finished it. No distortion of lower symmetry was looked for, except any that an order of spins or orbitals brings, so the crystal may be unstable against one.", "The values with spin–orbit coupling rest on a further run, with no atom moved and the spins started along c. All the others leave it out.", "The hull is built from a list of measured and predicted phases of these elements, in the same method. Most of those were relaxed by a learned potential and then loosely by DFT, which in a few left the potential's cell as it was.", "The energies of the metals with a U, and of O₂, F₂ and Cl₂, each have a shift that is fitted to measured formation enthalpies.", "The density takes Pu's mass number as 244.", "A label such as O1 counts that element's sites, in the structure's order.", "The formation energy is relative to hcp Tl, Pu's fitted energy, bcc Ta and O₂'s fitted energy.", "Our list of phases has no other structure of this formula, so none was compared.", "The moments on plutonium are the spins alone, without the orbital moment, which opposes the spin and is usually as large or larger. The real moments on plutonium, and their order, may be quite different, or they may vanish.", "Plutonium has no stable isotope, so this crystal is radioactive.", "Its gap is called direct or indirect in the zone of the magnetic cell, which is twice as large as the crystal's primitive cell and folds its bands.", "The formation energy isn't corrected for spin–orbit coupling.", "In our tests on NpO₂ and PuO₂, the gap in r²SCAN+U was 0.9 to 1.4 eV too narrow (against the measured gaps in McCleskey et al., J. Appl. Phys. 113, 013515, 2013).", "With spin–orbit coupling a gap in r²SCAN+U is usually too narrow, so it needn't be nearer the real one than the gap without.", "r²SCAN+U can choose the wrong magnetic order, or give one to a crystal that really has none."], "caution": "Some of these results are doubtful; see the notes after them.", "values": {"formation_energy_eV_per_atom": -2.572, "energy_above_hull_meV_per_atom": 142, "band_gap_eV": 1.5, "gap_is_direct": false, "least_direct_gap_eV": 1.52, "density_g_per_cm3": 7.87, "volume_Å3_per_atom": 16.26, "magnetic_order": "antiferromagnetic", "kind_of_order_is_decided_in_this_method": true, "net_moment_μB_per_formula_unit": 0.0, "band_gap_with_spin_orbit_eV": 1.4, "dimensions_of_bonding": 3, "is_polar": false, "nearest_neighbours_Å": {"Ta–O": 1.96, "Pu–O": 1.99, "Tl–O": 3.01}, "neighbours": {"Tl": "9 O (3 at 3.01, 3 at 3.41 and 3 at 3.60 Å) and 1 Tl at 3.62 Å [6 more O at 3.72 Å]", "Pu": "6 O at 1.99 Å [PuO₆ octahedron]", "Ta": "6 O (4 at 1.96 and 2 at 2.02 Å) [TaO₆ octahedron]", "O1": "2 Ta at 1.96 Å (141° apart) and 2 Tl at 3.01 and 3.41 Å", "O2": "1 Pu at 1.99 Å, 1 Ta at 2.02 Å and 1 Tl at 3.60 Å"}, "shortest_distances_of_other_pairs_Å": {"Ta–Ta": 3.69, "Pu–Ta": 3.77}, "lowest_mixture_of_other_formulas": [{"formula": "TlTaO4", "space_group": "P2/c", "share_of_atoms": 0.458, "formation_energy_eV_per_atom": -2.254, "structure_is_by_analogy": true}, {"formula": "TlTa5O13", "space_group": "Pbcm", "share_of_atoms": 0.264, "formation_energy_eV_per_atom": -3.047, "structure_is_by_analogy": true}, {"formula": "PuO2", "space_group": "Fm-3m", "share_of_atoms": 0.167, "formation_energy_eV_per_atom": -3.613, "structure_is_from": "the Materials Project"}, {"formula": "Tl3Ta3O10", "space_group": "I4_1/amd", "share_of_atoms": 0.111, "formation_energy_eV_per_atom": -2.465, "structure_is_by_analogy": true}], "energy_above_that_mixture_meV_per_atom": 142}, "structure": {"cell": {"a": 7.373, "c": 18.655}, "sites": [["Tl", "6c", 0, 0, 0.4031], ["Pu", "3a", 0, 0, 0], ["Ta", "9d", 0.5, 0, 0.5], ["O", "18h", 0.1266, 0.8734, 0.1857], ["O", "18h", 0.1271, 0.8729, 0.9379]], "relaxed_in": "r²SCAN+U (U = 1 eV on Pu)", "before_relaxation": {"source": "a calculated one from the Alexandria database", "space_group": "R-3m", "cell": {"a": 7.453, "c": 18.871}, "sites": [["Tl", "6c", 0, 0, 0.4025], ["Pu", "3a", 0, 0, 0], ["Ta", "9d", 0.5, 0, 0.5], ["O", "18h", 0.1261, 0.8739, 0.1855], ["O", "18h", 0.1263, 0.8737, 0.9376]]}}, "notes_on_the_results": {"notes": ["Through its 9 O, Tl shares a face with 1 Tl, edges with 6 Ta, and corners with 3 Pu and 3 Ta. Through its 6 O, Pu shares corners with 6 Tl and 6 Ta. Through its 6 O, Ta shares edges with 4 Tl, and corners with 2 Tl, 2 Pu and 4 Ta (Ta–O–Ta 141°).", "Occupations of the f shells' natural orbitals, out of 1 for each spin, with U = 1 eV on Pu: Pu, majority 0.99, 0.50 × 2, 0.46, 0.24 × 3 and minority 0.35 × 2, 0.31, 0.21 × 3, 0.00. These 5f orbitals are found without spin–orbit coupling, which would mix them, so the real states are combinations of them.", "The electrons with a U may settle in several states, and this is the lowest that a search found in this cell.", "Its band edges weren't searched for again with spin–orbit coupling, so its gap with that may be too wide."]}, "run_times": {"relaxation_and_ground_state": ["The learned potential PET-OMat, first guess at the structure, which DFT may not use (18 atoms): 10 s on 4 vCPUs (AMD EPYC).", "r²SCAN+U single point, 8 runs: from 20 s (18 atoms, 3×3×3 k-mesh, light settings) to 70 s (36 atoms, 16 k-points, spin-polarised, light settings) on 4 vCPUs (Intel Xeon), summing to 5.8 min.", "r²SCAN+U single point, 3 runs (spin-polarised): from 25 s to 39 s (both of those: 36 atoms, 16 k-points, light settings) on 16 vCPUs (Intel Xeon), summing to 1.7 min.", "r²SCAN+U search for the lowest filling of the orbitals, 2 runs (spin-polarised, light settings): 24 s (36 atoms, 4 k-points) and 5.8 min (18 atoms, 2×2×2 k-mesh) on 4 vCPUs (Intel Xeon).", "r²SCAN+U relaxation, 4 runs (spin-polarised): from 43 s (18 atoms, 3×3×3 k-mesh, 6 steps) to 2.0 min (36 atoms, 64 k-points, 2 steps) on 16 vCPUs (Intel Xeon), summing to 4.4 min.", "r²SCAN+U single point with band energies, 4 runs (36 atoms, spin-polarised): from 24 s (16 k-points, bands at 8 k-points) to 84 s (64 k-points, bands at 27 k-points) on 16 vCPUs (Intel Xeon), summing to 3.6 min.", "r²SCAN+U+SOC single point with band energies (36 atoms, 16 k-points, bands at 8 k-points): 5.2 min on 16 vCPUs (Intel Xeon).", "Together these used 4.8 vCPU-hours."]}}